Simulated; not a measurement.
{"formula": "MgPd8P2", "space_group": "C2/m", "property": "optical response and colour of a metal", "method": {"name": "r²SCAN", "program": "dft", "known_error": "In our tests on 21 metals, its reflectance near 633 nm missed the measured one by 4 percentage points in the median, but by 19 to 28 in copper, TiN and AuAl₂, and in an earlier test by 38 in VN."}, "notes": ["The spectrum is that of independent particles, without local fields or spin–orbit coupling. The free electrons' damping isn't calculated, but taken as 0.1 eV. The transitions between bands are smeared by 0.1 eV, and their lifetimes, which would smooth peaks and dips, are left out.", "A reflectance is a flat surface's at normal incidence, and the colour is that of its mirror reflection in daylight. They and ε are means over polarisations. The film is free-standing and has that mean ε, and the sunlight is AM1.5G. The sphere is far smaller than the wavelength, and a value for a range is a mean over photon energy.", "The lowest plasmon is taken as the first energy at which ε₁ rises through zero with an ε₂ under 2, or under 5 if that zero is sharp. The strongest peak of energy loss can lie far higher. Over 8 eV ε₁ often grazes zero, so the plasmon can be many eV wide, and another zero could have counted. Its energy hasn't been tested against measurement."], "structure": {"cell": {"a": 7.349, "b": 10.692, "c": 4.351, "beta": 104.65}, "sites": [["Mg", "2a", 0, 0, 0], ["Pd", "4g", 0, 0.2484, 0], ["Pd", "4i", 0.3813, 0, 0.189], ["Pd", "8j", 0.194, 0.1303, 0.587], ["P", "4h", 0, 0.3228, 0.5]], "relaxed_in": "r²SCAN", "starting_structure": "a calculated one from the Alexandria database"}, "values": {"unscreened_plasma_energy_of_free_electrons_eV": 4.02, "least_unscreened_plasma_energy_over_polarisations_eV": 3.62, "polarisation_of_plasmon_and_onset": "in the direction in which the crystal conducts best", "lowest_plasmon_eV": 15.46, "interband_onset_eV": null, "reflectance_percent": {"450 nm": 52, "550 nm": 53, "633 nm": 57, "650 nm": 57}, "permittivity_at_633_nm": {"ε1": -4.1, "ε2": 17}, "interband_ε2": {"0.5 eV": 78, "0.75 eV": 53, "1 eV": 37, "1.25 eV": 25, "1.5 eV": 22, "2 eV": 16, "3 eV": 10, "5 eV": 6.0}, "plasmonic_quality_−ε1/ε2_at_633_nm": 0.24, "colour_CIELAB": {"L*": 78, "a*": 1, "b*": 2, "C*": 2}, "sunlight_absorbed_by_an_opaque_piece_percent": 39, "daylight_through_a_10_nm_film_percent": 28, "width_of_hyperbolic_range_eV": 0.0, "absorption_of_a_small_sphere_in_water_um2_per_um3": {"400 to 700 nm": 20, "700 to 1350 nm": 5.5}, "mean_interband_ε2_from_800_to_2500_nm": 40}, "ground_state": {"method": "r²SCAN", "program": "dft", "energy_above_hull_meV_per_atom": 39, "magnetic_order": "none"}, "notes_on_the_results": {"notes": ["The free electrons' plasma energy is 4.02 eV (4.6 at 34° from c, 3.7 along b and 3.6 at 49° from a). The plasmon is given for light polarised in the direction in which the crystal conducts best. That polarisation's ε₁ first rises through zero at 4.21 eV, but with an ε₂ of 6.6 that is too damped to count as a plasmon. The lowest zero that is sharp, or has little loss, is the plasmon at 15.46 eV.", "For light polarised in the direction in which the crystal conducts best, the ε₂ of the transitions between bands is already over 1 at 0.3 eV, the lowest energy that is looked at, so no onset is given. A clear window, in which it stays under 1 just above the plasmon, is looked for only where the plasmon lies under 5 eV.", "At 633 nm, depending on the polarisation, the reflectance runs from 54 to 60%, a contrast of 6 points.", "The absorption of a small sphere of it in water has no strong, clear peak between 0.5 and 5 eV, but rises to 69 μm² per μm³ by 5 eV. The sphere's plasmon needs ε₁ near −3.5 and a small ε₂.", "From 3.81 eV to 6.24 eV, ε₁ is negative for one polarisation and positive for another, and that is the widest of several such stretches. But to count as hyperbolic it has to be larger in size than ε₂ in both, and no such range is 0.05 eV wide. Within that stretch it comes nearest at 5.12 eV, where ε is −0.67 + 6.1i along b and 0.67 + 5.4i at 33° from c."]}, "run_times": {"this_property": ["r²SCAN single point with independent-particle optics (11 atoms, 360 k-points, 180-point k-mesh for the optics, 174 bands, k·p interpolation between the k-points): 77 s on 16 vCPUs (AMD EPYC)."]}}